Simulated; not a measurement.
{"formula": "C12H16Br2O2", "space_group": "P-1", "property": "refractive index and optical absorption", "method": {"name": "r²SCAN+rVV10 by independent particles, moved to HSE06's gap, without excitons, local fields, phonons or spin–orbit coupling", "program": "dft", "known_error": "In our tests on three crystals of molecules or rare-gas atoms the refractive index was 6 to 9% too high, partly because their relaxed cells are denser than the measured ones."}, "notes": ["Local fields, which are strong in a molecule or a molecular ion, would lower the index most along its bonds, and can halve the birefringence, though they hardly changed a carbonate's.", "The onsets rest on HSE06's gap, which is too narrow in such crystals, and leave out excitons, which lower a real edge and so take back much of that error, or reverse it. In our two tests, that gap lay 0.3 and 0.4 eV above the measured edge of absorption.", "Coordinates of k are in the reciprocal axes of the conventional cell.", "The remaining notes are on the crystal's structure and ground state.", "In a crystal of molecules, the gap in r²SCAN+rVV10 was typically 35 to 45% narrower than by G₀W₀ in our tests."], "structure": {"cell": {"a": 8.528, "b": 8.91, "c": 9.981, "alpha": 66.12, "beta": 77.8, "gamma": 62.99}, "sites": [["C", "2i", 0.0045, 0.2715, 0.0537], ["C", "2i", 0.0511, 0.7502, 0.0702], ["C", "2i", 0.0789, 0.0927, 0.1796], ["C", "2i", 0.1249, 0.5754, 0.1997], ["C", "2i", 0.131, 0.113, 0.3042], ["C", "2i", 0.1835, 0.601, 0.32], ["C", "2i", 0.2668, 0.923, 0.5345], ["C", "2i", 0.2754, 0.0623, 0.5579], ["C", "2i", 0.3365, 0.7468, 0.6375], ["C", "2i", 0.3489, 0.0276, 0.6853], ["C", "2i", 0.4055, 0.7139, 0.7649], ["C", "2i", 0.4106, 0.855, 0.7895], ["H", "2i", 0.0183, 0.9654, 0.7799], ["H", "2i", 0.0247, 0.521, 0.2443], ["H", "2i", 0.0189, 0.2063, 0.3491], ["H", "2i", 0.0622, 0.1502, 0.8919], ["H", "2i", 0.0719, 0.6957, 0.3635], ["H", "2i", 0.1088, 0.6307, 0.9064], ["H", "2i", 0.1032, 0.3278, 0.0119], ["H", "2i", 0.1498, 0.8064, 0.0278], ["H", "2i", 0.1949, -0.0028, 0.1402], ["H", "2i", 0.2361, 0.4752, 0.1609], ["H", "2i", 0.2351, 0.1621, 0.2688], ["H", "2i", 0.2406, 0.4743, 0.4109], ["H", "2i", 0.2267, 0.1977, 0.4782], ["H", "2i", 0.2829, 0.6563, 0.2769], ["H", "2i", 0.2922, 0.6545, 0.5151], ["H", "2i", 0.4547, 0.5782, 0.8447], ["O", "2i", 0.1962, 0.9387, 0.4181], ["O", "2i", 0.3333, 0.6092, 0.6133], ["Br", "2i", 0.363, 0.2231, 0.706], ["Br", "2i", 0.5028, 0.8042, 0.9672]], "relaxed_in": "r²SCAN+rVV10", "starting_structure": "a measured one from the Crystallography Open Database"}, "values": {"refractive_index_at_long_wavelengths": 1.73, "electronic_permittivity": 3.01, "refractive_index_at_589_nm": 1.77, "refractive_index_at_589_nm_by_polarisation": {"at 36° from a": 1.58, "at 47° from b": 1.81, "at 30° from c": 1.9}, "birefringence_at_long_wavelengths": 0.293, "birefringence_at_589_nm": 0.329, "abbe_number": 29, "onset_of_direct_absorption_at_1_per_μm_eV": 4.67, "onset_above_band_gap_eV": 0.23, "onset_of_direct_absorption_at_10_per_μm_eV": 4.75, "direct_absorption_at_589_nm_per_μm": 0, "efficiency_of_an_ideal_solar_cell_0.5_μm_thick_by_direct_absorption_percent": 0.0}, "ground_state": {"method": "r²SCAN+rVV10", "program": "dft", "energy_above_hull_meV_per_atom": 165, "magnetic_order": "none"}, "notes_on_the_results": {"notes": ["Every transition is moved up by 0.92 eV, which makes the least direct gap 4.47 eV, as in HSE06. The band gap in HSE06 is 4.44 eV, and without phonons nothing is absorbed between the two.", "The transition across r²SCAN+rVV10's least direct gap, at a point near k = (−0.26, 0.03, 0.06), is forbidden or nearly so: its Kane energy 2|p|²/m is under 0.01 eV. The first transition at that point whose mean Kane energy is 1 eV or more lies 0.64 eV higher.", "Some polarisation reaches 1 per μm at 4.54 eV, and at 5.15 eV all of them do, a spread of 0.60 eV. The first polarisation lies at 33° from c and the last at 32° from a, 88° apart. In between, the strongest absorption falls back to 0.91 per μm, at 4.65 eV.", "Up to 11 eV, the mean ε₂, smoothed by 0.1 eV, has peaks of 2.9 at 5.1 eV, 3.3 at 6.2 eV, 0.66 at 6.7 eV and 2.4 at 9.4 eV.", "The remaining notes are on the crystal's structure and ground state.", "Its volume ends 8% smaller than in the measured structure from which it began. The calculation leaves out thermal and zero-point expansion."]}, "run_times": {"this_property": ["HSE06 single point with band energies (64 atoms, 12 k-points, bands at 8 k-points): 25 s on 32 vCPUs (AMD EPYC).", "r²SCAN+rVV10 single point with independent-particle optics (64 atoms, 36 k-points, 242 bands, k·p interpolation between the k-points): 70 s on 16 vCPUs (Intel Xeon).", "r²SCAN+rVV10 single point with independent-particle optics (64 atoms, 36 k-points, 1 k-point for the optics, 96 empty bands): 70 s on 16 vCPUs (Intel Xeon).", "Together these used 51 vCPU-minutes."]}}